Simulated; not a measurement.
{"formula": "Fe5Al4Si", "space_group": "P4/mmm", "property": "phonon-limited electrical resistivity", "method": {"name": "An attempt at harmonic phonons and their coupling to the electrons by linear response in r²SCAN, without spin–orbit coupling, and then at the Boltzmann equation, whose result our own script scales to the converged plasma energy", "program": "dft", "known_error": "In our tests it gave 0.35 to 1.6 times the measured resistivities of 37 compounds, and typically 0.85 times."}, "notes": ["The DFT code relaxed the crystal again in r²SCAN, where its volume is 6.3% smaller, its cell's proportions change by 13% and its atoms move by up to 0.22 Å. Linear response gave its harmonic phonons and their coupling to the electrons, on a mesh that stands for a supercell 11 Å wide. The electrons' smearing of 0.4 eV, with which the phonons were calculated, can hide a weak charge-density wave. For the sums over the Fermi surface, the phonons and their coupling were interpolated onto a much denser mesh.", "Spin fluctuations are left out, and if they are strong here they would add to the resistivity.", "The remaining notes are on the crystal's structure and ground state.", "Another structure of this formula, one from Alexandria in space group P4/mmm too, with much the same sites, lies 8 meV per atom below the crystal.", "r²SCAN puts the magnetic metals Cr, Fe and Co too low in energy beside many of their compounds, so one that has been made can seem unstable, most of all where that element is among its competing phases.", "r²SCAN can give a metal moments that are too large, or that the real one lacks, and can choose the wrong order."], "caution": "Some of these results are doubtful; see the notes after them.", "values": {"resistivity_300K_microohm_cm": null}, "structure": {"cell": {"a": 2.756, "c": 15.727}, "sites": [["Fe", "1a", 0, 0, 0], ["Fe", "2g", 0, 0, 0.2116], ["Fe", "2g", 0, 0, 0.415], ["Al", "2h", 0.5, 0.5, 0.1063], ["Al", "2h", 0.5, 0.5, 0.3179], ["Si", "1d", 0.5, 0.5, 0.5]], "relaxed_in": "r²SCAN", "starting_structure": "a calculated one from the Alexandria database"}, "ground_state": {"method": "r²SCAN", "program": "dft", "energy_above_hull_meV_per_atom": 36, "magnetic_order": "antiferromagnetic"}, "notes_on_the_results": {"notes": ["No value is given. The ground state has moments, which a run in PBEsol didn't keep, and this calculation is of the crystal without them.", "The run's numbers follow all the same. They may be far off.", "By the Boltzmann equation, phonons give a perfect crystal 14.4 μΩ cm at 300 K, as the inverse of its mean conductivity. It is 12.6 in the plane of a and b, and 20.1 along c.", "Carriers, in r²SCAN: a plasma energy of 5.41 eV, 1.18 states per eV per atom at the Fermi level, and a root mean square speed of 0.33 × 10⁶ m/s. The plasma energy is a root mean square over directions. It is 5.77 in the plane of a and b, and 4.60 along c.", "Scattering: λ = 0.35, and λ_tr = 0.41 with each collision counted by how much it turns the current. Half of λ_tr comes from phonons under 22.8 meV. The lifetime, by Drude's formula, is 11.6 fs.", "In μΩ cm, the resistivity is 1207 λ_tr over the square of the plasma energy in eV, times 0.92 for how fully 300 K excites the phonons, and times 0.92 for the rest: the current favours the states that scatter least, and the bands change within kT of the Fermi level. With only the temperature and the phonons' excitation changed, as in Ziman's formula, it rises by 0.387% per K at 300 K, and falls to 1.57 μΩ cm at 77 K, where that formula errs high. Half of the resistivity at 77 K comes from phonons under 20.2 meV.", "The mean free path, weighted by the current, is 5.00 nm. A square wire 8 nm wide along a, the best of three directions at right angles, would have 17.1 μΩ cm, if its walls scatter every electron diffusely. Wires in other directions may differ: in our two tests on cubic metals, they gave up to 7% more in NiAl, and about twice as much in ReO₃.", "By Drude's formula, the resistivity is scaled from the plasma energy on the Fermi surface's mesh to the converged one. The mean free path isn't scaled, and its change with the mesh isn't given. With an eighth of the points on the mesh for the Fermi surface, the resistivity comes out within 1%, and the wire's differs by 1%. The full mesh's density of states is within 3% of the converged one. The phonons' own mesh wasn't refined. At q = (0, 0, 0.5), q = (0.5, 0, 0.5) and q = (0.5, 0.5, 0.5) in the reciprocal axes of the cell that is given, where a distortion would double the primitive cell, the phonons are merely interpolated, so an instability there could be missed."]}, "run_times": {"this_property": ["r²SCAN single point, 2 runs (10 atoms): 7 s (64 k-points) and 14 s (784 k-points) on 4 vCPUs (AMD EPYC).", "r²SCAN relaxation, 2 runs (10 atoms): 8 s (507 k-points, 4 steps) and 10 s (392 k-points, 6 steps) on 16 vCPUs (AMD EPYC).", "r²SCAN DFPT electron–phonon coupling with its ground state, Boltzmann resistivity and Eliashberg equations (10 atoms, 432 k-points, 16-point q-mesh, 8,192-point fine k- and q-mesh): 23 min on 60 vCPUs (Intel Xeon).", "Together these used 23 vCPU-hours."]}}